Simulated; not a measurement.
{"material": "I4/m Ti₅Se₄(110) on P6₃/mmc PtSn(10-10)", "family": "joints between two conductors", "design": {"substrate": "PtSn", "film": "Ti5Se4", "fit": 1}, "method": "One abrupt interface between two stoichiometric slabs in vacuum, at 0 K, with the film strained to the substrate. Indices are on the axes of each space group's standard setting. Each crystal was relaxed beforehand in r²SCAN+rVV10 in VASP. The learned potential PET-MAD ranked its faces and endings, and with D3 chose the arrangement, and but for magnetic metals and some other magnets set the film's thinning and inner displacements and each slab's far face, which DFT holds as they are. r²SCAN+rVV10 in our DFT code (PAW, 480 eV, dipole correction) relaxed up to 6 Å on each side of the interface, and the same atoms of each slab alone, for up to three pairs of endings. The values are those of the pair with the highest work of separation less the cost of its two cuts, which is the potential's less what the bare slabs gain in DFT.", "check_against_measurements": {"summary": "The works were compared with published values for 30 pairs. The 6 pairs of solid elements, whose values rest on estimated surface energies, were 0.27 J/m² off (root mean square), but the 24 of a metal on a carbide, nitride or boride, mostly measured as liquid drops and then raised by 28% (the median by which the solid metals' calculated surface energies exceed their liquids' measured surface tensions), were 1.3 J/m² too high on average, and their differences hardly beat predicting none (1.15 against 1.26 J/m²). The work functions of 41 faces, nearly all of elements, were 0.31 eV off, and 0.11 eV too low on average. Works between other compounds, and the distance, are unchecked. About a fifth of the library was added after this comparison: most of its magnets, ordered alloys and semimetals, every crystal of over 24 atoms, and those with Pr, Nd or a noble gas.", "properties": {"work of separation": {"bar": "missed, with an error in a change of 1.18 J/m², against a bar of 0.45 and 1.44 for predicting no change", "least_change_taken_as_resolved": "1.45 J/m²"}, "contact potential": {"bar": "missed, with an error in a change of 0.41 eV, against a bar of 0.30 and 0.82 for predicting no change", "least_change_taken_as_resolved": "0.45 eV"}}}, "warnings": ["Nothing tests how far the two crystals would react in time, or whether this interface could be grown. Other faces, endings or oxygen contents can give very different values."], "substrate": {"formula": "PtSn", "space_group": "P6_3/mmc", "lattice_lengths_A": [4.128, 4.128, 5.466], "face": "(10-10)", "cells_in_the_ending": 1, "outer_planes_before_relaxing": "Sn, Pt₂ at 1.2 Å, Sn at 2.4 Å", "on_the_relaxed_bare_face": "each element's outermost atom lies at a depth of 0.0 Å for Sn and 1.1 Å for Pt", "bare_work_function_eV": 4.52}, "film": {"formula": "Ti5Se4", "space_group": "I4/m", "lattice_lengths_A": [9.658, 9.658, 3.485], "face": "(110)", "cells_in_the_ending": 1, "outer_planes_before_relaxing": "TiSe, Se at 0.8 Å, Ti at 1.8 Å, Ti at 2.3 Å", "on_the_relaxed_bare_face": "each element's outermost atom lies at a depth of 0.0 Å for Se and 0.2 Å for Ti", "note": "The lattice lengths are the unstrained crystal's, and the bare levels the strained film's.", "bare_work_function_eV": 3.5}, "fit": "2 cells of Ti₅Se₄(110) on 2 of PtSn(10-10), with [1-1-1] along [1-21-3], in 45.1 Å² and 68 atoms; the film is strained by −1.1% and −4.1% in the plane and +1.8% along its normal", "values": {"work_of_separation_J_per_m2": 1.04, "shortest_distance_across_A": 2.78, "contact_potential_eV": -1.03}, "standard_errors": {}, "definitions": {"work_of_separation_J_per_m2": "The energy to part the interface into two relaxed slabs, with the film still strained.", "shortest_distance_across_A": "The shortest distance between an atom of the substrate and one of the film.", "contact_potential_eV": "The film's work function less the substrate's, on the bare faces that join."}, "search": ["the learned potential PET-MAD, with D3's dispersion, relaxed 32 placings, and has a work of separation of 1.14 J/m² for this one", "PtSn ends, before relaxing and in one cell of its face, in Sn, Pt₂ at 1.2 Å, Sn at 2.4 Å", "Ti₅Se₄ ends, before relaxing and in one cell of its face, in TiSe, Se at 0.8 Å, Ti at 1.8 Å, Ti at 2.3 Å"], "other_endings": [], "bonding": "shortest distance across 2.78 Å (Ti–Sn, the film's atom first); contacts within 1.17 times their covalent radii and 0.7 Å of both atoms' shortest: Ti–Sn 6.6 per nm² at 2.78–3.20 Å, Ti–Pt 2.2 per nm² at 2.79 Å, Se–Sn 2.2 per nm² at 2.93 Å", "structure": {"cell_A": [[4.128, 5.466, 0.0], [-4.128, 5.466, 0.0], [0.0, 0.0, 40.32]], "symbols": "Sn Pt Pt Sn Sn Pt Pt Sn Sn Pt Pt Sn Sn Pt Pt Sn Sn Pt Pt Sn Sn Pt Pt Sn Sn Pt Pt Sn Sn Pt Pt Sn Se Ti Se Ti Ti Ti Se Ti Se Se Ti Se Ti Ti Ti Se Ti Se Se Ti Se Ti Ti Ti Se Ti Se Se Ti Se Ti Ti Ti Se Ti Se", "substrate_atoms": 32, "positions_from_the_learned_potential_A": [[-0.0, 1.37, 6.99], [-2.07, 5.45, 8.05], [2.06, 2.76, 8.05], [-0.0, 9.57, 9.19], [-2.06, 6.84, 10.39], [4.13, 5.47, 11.56], [-0.0, 2.73, 11.57], [2.06, 4.1, 12.74], [0.0, 1.37, 13.93], [-2.07, 5.47, 15.1], [-2.06, 8.2, 15.11], [-0.01, 9.54, 16.31], [-2.04, 6.82, 17.48], [4.06, 5.48, 18.59], [0.01, 2.69, 18.49], [2.0, 4.01, 19.66], [-0.0, 6.84, 6.99], [2.06, 5.45, 8.05], [-2.07, 2.76, 8.05], [-0.0, 4.1, 9.19], [2.07, 6.84, 10.39], [-0.0, 5.47, 11.56], [-0.0, 8.2, 11.57], [-2.06, 4.1, 12.74], [0.0, 6.83, 13.93], [2.07, 5.47, 15.1], [2.05, 8.2, 15.11], [0.01, 4.13, 16.24], [2.01, 6.84, 17.48], [0.01, 5.48, 18.65], [-0.03, 8.15, 18.82], [-2.05, 4.1, 19.47], [1.51, 4.96, 33.33], [1.94, 7.46, 33.08], [0.26, 1.72, 32.6], [2.0, 3.16, 31.49], [2.66, 5.85, 31.04], [-0.83, 3.05, 30.64], [0.93, 4.51, 29.54], [-0.78, 9.69, 28.79], [-0.31, 1.28, 28.78], [2.57, 3.62, 26.43], [3.04, 6.14, 26.43], [-0.73, 3.13, 25.68], [1.03, 4.61, 24.57], [-0.4, 9.97, 24.17], [0.22, 1.7, 23.77], [2.01, 3.15, 22.72], [2.37, 5.63, 21.92], [-1.35, 2.66, 21.95], [-0.55, 7.7, 33.33], [-0.12, 10.19, 33.08], [-1.8, 4.45, 32.6], [-0.07, 5.9, 31.49], [0.6, 8.58, 31.04], [-2.9, 5.78, 30.64], [-1.14, 7.24, 29.54], [1.29, 6.96, 28.79], [-2.37, 4.01, 28.78], [0.51, 6.35, 26.44], [0.97, 8.87, 26.41], [-2.79, 5.85, 25.69], [-1.01, 7.29, 24.59], [1.65, 7.25, 24.17], [-1.82, 4.46, 23.76], [-0.06, 5.94, 22.6], [0.21, 8.36, 21.65], [-3.38, 5.41, 21.96]], "relaxed_positions_A": [[-0.0, 1.37, 6.99], [-2.07, 5.45, 8.05], [2.06, 2.76, 8.05], [-0.0, 9.57, 9.19], [-2.06, 6.84, 10.39], [4.13, 5.47, 11.56], [-0.0, 2.73, 11.57], [2.06, 4.1, 12.74], [0.0, 1.37, 13.93], [-2.07, 5.47, 15.11], [-2.07, 8.2, 15.12], [-0.01, 9.53, 16.3], [-2.01, 6.82, 17.51], [4.1, 5.46, 18.55], [0.03, 2.7, 18.48], [2.04, 4.03, 19.64], [-0.0, 6.84, 6.99], [2.06, 5.45, 8.05], [-2.07, 2.76, 8.05], [-0.0, 4.1, 9.19], [2.07, 6.84, 10.39], [-0.0, 5.47, 11.56], [-0.0, 8.2, 11.57], [-2.06, 4.1, 12.74], [0.0, 6.83, 13.93], [2.08, 5.48, 15.1], [2.06, 8.2, 15.13], [0.01, 4.16, 16.25], [2.03, 6.84, 17.5], [0.03, 5.47, 18.67], [-0.0, 8.13, 18.84], [-2.03, 4.1, 19.51], [1.47, 4.96, 33.41], [1.9, 7.46, 33.16], [0.22, 1.72, 32.68], [1.96, 3.16, 31.57], [2.62, 5.85, 31.12], [-0.87, 3.05, 30.73], [0.89, 4.51, 29.62], [-0.82, 9.69, 28.88], [-0.35, 1.28, 28.87], [2.56, 3.64, 26.47], [3.04, 6.16, 26.49], [-0.75, 3.14, 25.74], [1.01, 4.63, 24.6], [-0.41, 9.97, 24.2], [0.21, 1.72, 23.82], [1.97, 3.17, 22.74], [2.32, 5.62, 21.9], [-1.38, 2.65, 21.97], [-0.59, 7.69, 33.41], [-0.16, 10.19, 33.16], [-1.84, 4.45, 32.68], [-0.11, 5.89, 31.57], [0.55, 8.58, 31.12], [-2.94, 5.78, 30.73], [-1.18, 7.24, 29.62], [1.25, 6.96, 28.88], [-2.41, 4.01, 28.87], [0.5, 6.37, 26.48], [0.96, 8.89, 26.48], [-2.81, 5.86, 25.74], [-1.03, 7.31, 24.62], [1.63, 7.27, 24.2], [-1.84, 4.46, 23.79], [-0.08, 5.96, 22.63], [0.16, 8.37, 21.62], [-3.43, 5.41, 21.98]], "largest_force_eV_per_A": 0.038}, "run_times": ["structure search with the learned potential PET-MAD and D3 (68 atoms): 125 s on 16 vCPUs (AMD EPYC).", "r²SCAN+rVV10 relaxation of a slab in our DFT code, 3 runs (32 to 68 atoms): 62 to 218 s each on 16 vCPUs (AMD EPYC).", "r²SCAN+rVV10 single point of a slab in our DFT code, 3 runs (32 to 68 atoms): 65 to 295 s each on 16 vCPUs (Intel Xeon)."]}